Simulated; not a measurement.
{"formula": "NaCr5S8", "space_group": "Cm", "property": "relaxed structure and formation energy", "method": {"name": "r²SCAN", "program": "dft", "known_error": "On compounds other than oxides and halides in our tests, it missed measured formation enthalpies by 0.06 eV per atom and volumes by 1.6% on average. Its competing phases and elements may have used any of our builds. Put on one zero, their energies agreed within 0.13 meV per atom in nine of ten, but about one magnetic run in fifty ended in another state."}, "notes": ["A learned potential took the relaxation's first steps, and DFT finished it. No distortion of lower symmetry was looked for, except any that an order of spins or orbitals brings, so the crystal may be unstable against one.", "The hull is built from a list of measured and predicted phases of these elements, in the same method. Most of those were relaxed by a learned potential and then loosely by DFT, which in a few left the potential's cell as it was.", "In our tests the cohesive energies of 22 transition metals missed by 0.4 eV per atom on average, and a compound carries its elements' errors in proportion.", "A label such as Cr1 counts that element's sites, in the structure's order.", "The formation energy is relative to bcc Na, antiferromagnetic bcc Cr and orthorhombic S₈.", "r²SCAN can choose the wrong magnetic order, or give one to a crystal that really has none."], "caution": "Some of these results are doubtful; see the notes after them.", "values": {"formation_energy_eV_per_atom": -1.096, "energy_above_hull_meV_per_atom": 13, "cohesive_energy_eV_per_atom": 4.11, "band_gap_eV": 1.24, "gap_is_direct": false, "least_direct_gap_eV": 1.31, "density_g_per_cm3": 3.52, "volume_Å3_per_atom": 18.19, "magnetic_order": "ferrimagnetic", "kind_of_order_is_decided_in_this_method": false, "net_moment_μB_per_formula_unit": 3.0, "dimensions_of_bonding": 3, "is_polar": true, "nearest_neighbours_Å": {"Cr–S": 2.33, "Na–S": 3.06}, "neighbours": {"Na": "7 S at 3.06 to 3.26 Å", "Cr1, Cr2, Cr4 and Cr5": "6 S at 2.33 to 2.52 Å and 1 Cr at 2.99 Å [CrS₆ octahedron, angles 83 to 100°]", "Cr3": "6 S (4 at 2.36, 1 at 2.42 and 1 at 2.44 Å) [CrS₆ octahedron, angles 85 to 95°]", "S1": "4 Cr (2 at 2.36, 1 at 2.37 and 1 at 2.41 Å) and 1 Na at 3.22 Å", "S2 and S7": "5 Cr at 2.43 to 2.52 Å", "S3": "3 Cr (1 at 2.33 and 2 at 2.35 Å)", "S4 and S5": "3 Cr at 2.37 to 2.44 Å and 2 Na at 3.15 to 3.26 Å", "S6": "3 Cr (1 at 2.35 and 2 at 2.37 Å) and 2 Na at 3.06 Å", "S8": "4 Cr (3 at 2.36 and 1 at 2.41 Å)"}, "shortest_distances_of_other_pairs_Å": {"Na–Na": 3.47, "Na–Cr": 3.77}, "lowest_mixture_of_other_formulas": [{"formula": "Cr2S3", "space_group": "R-3", "share_of_atoms": 0.714, "formation_energy_eV_per_atom": -1.044, "structure_is_from": "the Materials Project"}, {"formula": "NaCrS2", "space_group": "R-3m", "share_of_atoms": 0.286, "formation_energy_eV_per_atom": -1.269, "structure_is_from": "the Materials Project"}], "energy_above_that_mixture_meV_per_atom": 13}, "structure": {"cell": {"a": 17.991, "b": 3.474, "c": 8.497, "beta": 106.5}, "sites": [["Na", "2a", 0, 0, 0], ["Cr", "2a", 0.1275, 0, 0.4821], ["Cr", "2a", 0.1778, 0, 0.8485], ["Cr", "2a", 0.4733, 0, 0.5087], ["Cr", "2a", 0.766, 0, 0.1748], ["Cr", "2a", 0.815, 0, 0.5418], ["S", "2a", 0.0485, 0, 0.6628], ["S", "2a", 0.2334, 0, 0.357], ["S", "2a", 0.3034, 0, 0.0262], ["S", "2a", 0.3922, 0, 0.6946], ["S", "2a", 0.5531, 0, 0.3221], ["S", "2a", 0.6394, 0, 0.9976], ["S", "2a", 0.7094, 0, 0.6683], ["S", "2a", 0.8943, 0, 0.3628]], "relaxed_in": "r²SCAN", "before_relaxation": {"source": "a calculated one, made by putting other elements into a structure from the Materials Project or the Crystallography Open Database and relaxing it with the learned potential PET-OMat", "space_group": "C2/m", "cell": {"a": 18.102, "b": 3.472, "c": 8.574, "beta": 106.58}, "sites": [["Na", "2a", 0, 0, 0], ["Cr", "2d", 0, 0.5, 0.5], ["Cr", "4i", 0.1562, 0, 0.4632], ["Cr", "4i", 0.2037, 0, 0.8337], ["S", "4i", 0.0781, 0, 0.6436], ["S", "4i", 0.2632, 0, 0.3479], ["S", "4i", 0.3292, 0, 0.0133], ["S", "4i", 0.4213, 0, 0.6871]]}}, "notes_on_the_results": {"notes": ["The crystal's relaxation moved far from the starting structure.", "The crystal's relaxation began in space group C2/m with 14 atoms in the primitive cell, and didn't keep that symmetry.", "Through its 7 S, Na shares faces with 2 Na and 1 Cr, edges with 4 Cr, and corners with 11 Cr. Through its 6 S, each Cr shares faces with 0 to 1 Na and 0 to 1 Cr, edges with 0 to 2 Na and 4 to 6 Cr, and corners with 2 to 3 Na and 4 to 6 Cr (Cr–S–Cr 128 to 132°).", "Another structure of this formula, one built by analogy with a form of KCr₅S₈, in space group C2/m, lies 1 meV per atom above the crystal, which counts as a tie, and has nearly the same volume.", "The magnetic order is undecided, since the lowest states are too close to rank with confidence.", "Against the structure on which the magnetic orders were first compared, the lowest one's relaxation strains the crystal by up to 1.3% and shifts atoms by up to 0.51 Å.", "The band gap runs from the top of the valence bands at a point near k = (0.4, 0, −0.2) in the minority spin to the bottom of the conduction bands at a point near k = (0.02, 0.25, 0.49) in the other. The least direct gap within one spin lies at a point near k = (0.02, 0.2, 0.49). Here k is in the reciprocal axes of the conventional cell.", "Without a U, the gap in r²SCAN of a compound with moments on an open d shell can be several times too narrow."]}, "run_times": {"relaxation_and_ground_state": ["The learned potential PET-OMat, first guess at the structure, which DFT may not use (14 atoms): 9 s on 4 vCPUs (AMD EPYC).", "r²SCAN single point, 3 runs (14 atoms): from 9 s (80 k-points, light settings) to 51 s (60 k-points, spin-polarised) on 4 vCPUs (Intel Xeon), summing to 92 s.", "r²SCAN single point, 40 runs (spin-polarised): from 6 s (14 atoms, 80 k-points, light settings) to 32 s (14 atoms, 192 k-points) on 16 vCPUs (Intel Xeon), summing to 11 min.", "r²SCAN relaxation, 9 runs (spin-polarised): from 16 s (14 atoms, 80 k-points, 4 steps) to 39 s (28 atoms, 40 k-points, 8 steps) on 16 vCPUs (Intel Xeon), summing to 4.0 min.", "r²SCAN single point with band energies, 3 runs (14 atoms, 192 k-points, spin-polarised): from 52 s (bands at 100 k-points) to 72 s (bands at 69 k-points) on 16 vCPUs (Intel Xeon), summing to 3.0 min.", "Together these used 4.8 vCPU-hours."]}}